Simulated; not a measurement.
{"formula": "Y2Zr8O19", "space_group": "P-4m2", "property": "quasiparticle band gap", "method": {"name": "G₀W₀ from r²SCAN, without phonons or spin–orbit coupling, but for the values that name the coupling", "program": "dft", "known_error": "In our tests on 47 oxides of early transition metals, G₀W₀ from r²SCAN was nearly always too wide: by 0.3 eV on average against ten band gaps, and by 1.2 against 37 edges of absorption. With Ti, V or Cr that is probably partly because our basis is incomplete."}, "notes": ["For the gap with spin–orbit coupling, each band edge is moved as the coupling moves it in r²SCAN.", "Excitons absorb light below this gap: by some tens of meV in a covalent semiconductor, by up to several tenths of an eV in an oxide, and by 1 to 4 eV where molecular ions or separate groups, such as NO₂⁻ or VO₄³⁻, hold them.", "The DFT code gives the quasiparticle levels, and our own scripts extrapolate them in plane waves and k-points and interpolate them onto a denser mesh of k-points."], "caution": "Some of these results are doubtful; see the notes after them.", "structure": {"cell": {"a": 3.623, "c": 26.03}, "sites": [["Y", "2g", 0, 0.5, 0.4415], ["Zr", "2g", 0, 0.5, 0.0488], ["Zr", "2g", 0, 0.5, 0.2454], ["Zr", "2g", 0, 0.5, 0.6555], ["Zr", "2g", 0, 0.5, 0.8532], ["O", "1a", 0, 0, 0], ["O", "1b", 0.5, 0.5, 0], ["O", "1c", 0.5, 0.5, 0.5], ["O", "2e", 0, 0, 0.1017], ["O", "2e", 0, 0, 0.2028], ["O", "2e", 0, 0, 0.3031], ["O", "2e", 0, 0, 0.4022], ["O", "2f", 0.5, 0.5, 0.0942], ["O", "2f", 0.5, 0.5, 0.1898], ["O", "2f", 0.5, 0.5, 0.287], ["O", "2f", 0.5, 0.5, 0.3855]], "relaxed_in": "r²SCAN", "starting_structure": "a calculated one from the Alexandria database"}, "values": {"band_gap_eV": 3.87, "gap_type": "indirect", "valence_top_at": "Γ", "conduction_bottom_at": "M", "least_direct_gap_eV": 4.02, "least_direct_gap_at": "M", "numerical_error_eV": 0.13, "quasiparticle_weight_at_valence_top": 0.77, "quasiparticle_weight_at_conduction_bottom": 0.84, "gap_between_the_same_states_in_r²SCAN_eV": 2.72, "gap_between_the_same_states_with_bare_exchange_eV": 11.6, "band_gap_with_spin_orbit_eV": 3.87, "least_direct_gap_with_spin_orbit_eV": 4.02}, "measured": ["Measured on Zr0.8Y0.2O1.9 (alloy, Fm-3m): optical gap 6.0 eV (direct allowed transition fit; aerosol-assisted CVD film, Tauc plot)."], "ground_state": {"method": "r²SCAN", "program": "dft", "energy_above_hull_meV_per_atom": 103, "band_gap_eV": 2.71, "magnetic_order": "none"}, "notes_on_the_results": {"notes": ["Those differ slightly, which adds to the error of any difference between the runs, and can by itself fail a check.", "On 25 k-points, with the screening and the empty bands cut off at 100 eV, G₀W₀'s gap is an unconverged 3.17 eV. Extrapolating the mesh, from 9 and 25 points, changes that by +0.03 eV. Extrapolating the basis, by runs with harder PAW files and cutoffs of up to 260 eV on a coarser mesh, and by a remainder that is fitted to higher cutoffs in small cells, changes it by +0.67 eV. An edge lies between the mesh's points, where the correction is interpolated. The numerical error is about ±0.13 eV, mostly from the basis.", "Spin–orbit coupling changes r²SCAN's gap by under 0.02 eV."]}, "run_times": {"this_property": ["G₀W₀@r²SCAN quasiparticle energies with their ground state (29 atoms, 9 k-points, 892 bands, 100 eV screening cutoff): 2.0 min on 4 vCPUs (AMD EPYC).", "G₀W₀@r²SCAN quasiparticle energies with their ground state (29 atoms, 25 k-points, 892 bands, 100 eV screening cutoff): 2.2 min on 16 vCPUs (AMD EPYC).", "G₀W₀@r²SCAN quasiparticle energies with their ground state, 2 runs (29 atoms, 9 k-points): 6.2 min (951 bands, 105 eV screening cutoff) and 21 min (1,760 bands, 165 eV screening cutoff) on 16 vCPUs (AMD EPYC).", "G₀W₀@r²SCAN quasiparticle energies with their ground state (29 atoms, 9 k-points, 3,368 bands, 260 eV screening cutoff): 48 min on 60 vCPUs (Intel Xeon).", "r²SCAN single point with band energies, 2 runs (29 atoms, 49 k-points): 16 s (bands at 1 k-point) and 29 s (bands at 7 k-points) on 4 vCPUs.", "r²SCAN+SOC single point with band energies (29 atoms, 49 k-points, with a search for the band edges over many further k-points): 28 s on 16 vCPUs (AMD EPYC).", "Together these used 56 vCPU-hours."]}}